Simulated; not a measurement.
{"formula": "RbK2(CO3)2", "space_group": "R-3m", "property": "electric field gradients and quadrupole couplings", "method": {"name": "r²SCAN", "program": "dft", "known_error": "In our tests on 74 crystals, none a known magnet or with a U, 83 quadrupole couplings lay typically 10% from the measured ones, but small ones can be far off, and in four salts with nearly degenerate d orbitals Fe's Mössbauer splittings were mostly 1.6 to 3 times too large."}, "notes": ["The gradients are for atoms at rest. Vzz is the tensor's principal value of largest size. A coupling is the size of eQVzz/h, for the isotope's tabulated quadrupole moment Q (Stone, IAEA, INDC(NDS)-0833, 2021).", "The gradients are those of the magnetic state, whose order, uneven filling of the orbitals or slight distortion can give a site a gradient or an asymmetry that the structure's symmetry forbids. Where it makes a site's atoms differ, the largest is given. An NQR line leaves out the hyperfine field of that order, which would split it.", "The remaining notes are on the crystal's structure and ground state.", "r²SCAN can give a metal moments that are too large, or that the real one lacks, and can choose the wrong order."], "caution": "Some of these results are doubtful; see the notes after them.", "values": {"sites": {"Rb": {"Vzz_1e21_V_per_m2": -8.02, "asymmetry": 0.0, "isotope": "87Rb", "quadrupole_coupling_size_MHz": 25.9, "highest_NQR_line_MHz": 13.0}, "K": {"Vzz_1e21_V_per_m2": 1.1, "asymmetry": 0.0, "Vzz_axis": "along c", "isotope": "39K", "quadrupole_coupling_size_MHz": 1.6, "highest_NQR_line_MHz": 0.802}, "C": {"Vzz_1e21_V_per_m2": 3.08, "asymmetry": 0.0}, "O": {"Vzz_1e21_V_per_m2": 9.32, "asymmetry": 0.25, "isotope": "17O", "quadrupole_coupling_size_MHz": 5.77, "highest_NQR_line_MHz": 1.71}}}, "structure": {"cell": {"a": 5.519, "c": 21.688}, "sites": [["Rb", "3a", 0, 0, 0], ["K", "6c", 0, 0, 0.1955], ["C", "6c", 0, 0, 0.4313], ["O", "18h", 0.1339, 0.8661, 0.5687]], "relaxed_in": "r²SCAN", "starting_structure": "a calculated one from the Alexandria database"}, "ground_state": {"method": "r²SCAN", "program": "dft", "energy_above_hull_meV_per_atom": 29, "magnetic_order": "ferromagnetic", "kind_of_order_is_decided_in_this_method": false}, "notes_on_the_results": {"notes": ["At Rb, C and O, a coarser mesh of k-points may change the gradient by up to a quarter, or by 0.04 × 10²¹ V/m² where it is small.", "The remaining notes are on the crystal's structure and ground state.", "The crystal's relaxation began in space group C2/m with 11 atoms in the primitive cell, and ended within 0.03 Å of the higher symmetry of space group R-3m.", "The magnetic order is undecided, since a rougher run with opposed spins, which are slight within the atomic spheres, ended near or below parallel spins and wasn't followed up.", "The ground state's Fermi level lies about 0.2 eV above a gap of about 0.4 eV, with 1 electron between them for every 11 atoms, and about 0.3 eV below a gap of about 4.0 eV, with 1 hole between them for every 11 atoms. The crystal's carriers and moments are those of holes in its anions' p bands. A functional without exact exchange spreads such holes too far, and so can a hybrid on the same symmetric structure. A real crystal would probably trap them, on single anions or in bonds between two, and not be a magnetic metal."]}, "run_times": {"this_property": ["r²SCAN single point with electric field gradients, 2 runs (11 atoms, spin-polarised): 30 s (486 k-points) and 34 s (1,152 k-points) on 16 vCPUs."]}}